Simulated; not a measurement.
{"formula": "NaNi2Mo2O10H3", "space_group": "C2/m", "property": "band gap", "method": {"name": "HSE06, without phonons or spin–orbit coupling", "program": "dft", "known_error": "In our tests on 44 magnetic insulators of 3d metals, HSE06 missed the measured gap, mostly an edge of absorption, by 0.7 eV on average, and was usually too wide."}, "notes": ["Whether the gap is direct is judged in the zone of the magnetic cell, which is twice as large as the crystal's primitive cell and folds its bands.", "Excitations within a partly filled d shell can absorb light far below this gap.", "The remaining notes are on the crystal's structure and ground state.", "r²SCAN+U can choose the wrong magnetic order, or give one to a crystal that really has none."], "values": {"band_gap_eV": 4.44, "gap_type": "direct", "least_direct_gap_eV": 4.44, "sizes_of_the_largest_moments_within_atomic_spheres_μB": {"Ni": 1.72}}, "structure": {"cell": {"a": 9.269, "b": 6.257, "c": 7.585, "beta": 115.86}, "sites": [["Na", "2a", 0, 0, 0], ["Ni", "4f", 0.25, 0.25, 0.5], ["Mo", "4i", 0.4216, 0, 0.2169], ["O", "4i", 0.1457, 0, 0.5803], ["O", "4i", 0.2638, 0, 0.9844], ["O", "4i", 0.3324, 0, 0.3889], ["O", "8j", 0.0416, 0.271, 0.2437], ["H", "2c", 0, 0, 0.5], ["H", "4i", 0.1801, 0, 0.7219]], "relaxed_in": "r²SCAN+U (U = 2.4 eV on Ni and 2.7 eV on Mo)", "starting_structure": "a calculated one from the Materials Project"}, "ground_state": {"method": "r²SCAN+U", "program": "dft", "energy_above_hull_meV_per_atom": 0, "band_gap_eV": 3.41, "magnetic_order": "antiferromagnetic"}, "run_times": {"this_property": ["HSE06 single point with band energies (36 atoms, 18 k-points, bands at 6 k-points, spin-polarised): 1.8 min on 16 vCPUs (Intel Xeon 6975P-C)."]}}